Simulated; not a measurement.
{"formula": "GaNbO4", "space_group": "C2/m", "property": "infrared spectrum", "method": {"name": "r²SCAN, from the harmonic vibrations at Γ and the Born charges", "program": "dft", "known_error": "In our tests of r²SCAN on 200 measured infrared and Raman lines of 41 crystals, half of the frequencies were within 1.6% and nine in ten within 7%, soft ones worst, but no intensity was compared with a measurement."}, "notes": ["By symmetry, the optical modes are 12Ag + 6Bg, seen in Raman spectra alone; and 5Au + 10Bu, seen in infrared spectra alone.", "The lines are at their harmonic, transverse frequencies. Stability away from Γ wasn't calculated. Only some are described one by one, mostly the strongest. Intensities are areas, averaged over directions and for a mole of the formula as it's written. A relative one has the largest as 100, and is null where symmetry forbids the line. Brackets give the direction of the field that is absorbed. Only the main shares of the kinetic energy are given. A line with no motion named may still stretch bonds.", "The remaining notes are on the crystal's structure and ground state.", "In a wide-gap oxide of Ti, V, Nb, Ta, Mo or W, the gap in r²SCAN is typically 0 to 15% below the measured edge of absorption, by our tests."], "structure": {"cell": {"a": 12.491, "b": 3.795, "c": 6.622, "beta": 107.9}, "sites": [["Ga", "4i", 0.1976, 0, 0.316], ["Nb", "4i", 0.1035, 0, 0.7323], ["O", "4i", 0.0543, 0, 0.3649], ["O", "4i", 0.1379, 0, 0.0162], ["O", "4i", 0.259, 0, 0.6454], ["O", "4i", 0.3621, 0, 0.2979]], "relaxed_in": "r²SCAN", "starting_structure": "a measured one from the Crystallography Open Database"}, "values": {"infrared_active_lines": 15, "strongest_line_cm-1": 487, "its_intensity_km_per_mol": 1801, "total_intensity_km_per_mol": 7375, "highest_polar_longitudinal_frequency_cm-1": 1018, "lines": [{"frequency_cm-1": 111, "symmetry": "Bg", "relative_intensity": null, "raman_active": true, "kinetic_energy": "Nb 82%"}, {"frequency_cm-1": 239, "symmetry": "Bu (⊥ b)", "relative_intensity": 23, "raman_active": false, "kinetic_energy": "O 61%, Ga 37%"}, {"frequency_cm-1": 255, "symmetry": "Au (∥ b)", "relative_intensity": 14, "raman_active": false, "kinetic_energy": "O 94%"}, {"frequency_cm-1": 271, "symmetry": "Au (∥ b)", "relative_intensity": 31, "raman_active": false, "kinetic_energy": "O 86%"}, {"frequency_cm-1": 371, "symmetry": "Bu (⊥ b)", "relative_intensity": 47, "raman_active": false, "kinetic_energy": "O 74%, Nb 25%"}, {"frequency_cm-1": 436, "symmetry": "Bu (⊥ b)", "relative_intensity": 35, "raman_active": false, "kinetic_energy": "O 73%, Nb 22%"}, {"frequency_cm-1": 487, "symmetry": "Au (∥ b)", "relative_intensity": 100, "raman_active": false, "kinetic_energy": "O 91%", "motion": "stretches Ga–O and Nb–O"}, {"frequency_cm-1": 645, "symmetry": "Au (∥ b)", "relative_intensity": 25, "raman_active": false, "kinetic_energy": "O 97%", "motion": "stretches Nb–O and Ga–O"}, {"frequency_cm-1": 790, "symmetry": "Bu (⊥ b)", "relative_intensity": 48, "raman_active": false, "kinetic_energy": "O 94%", "motion": "stretches Nb–O and Ga–O"}, {"frequency_cm-1": 919, "symmetry": "Bu (⊥ b)", "relative_intensity": 46, "raman_active": false, "kinetic_energy": "O 94%", "motion": "stretches Nb–O and Ga–O"}], "all_absorbing_lines_cm-1": [160, 226, 239, 255, 271, 282, 299, 346, 371, 436, 484, 487, 645, 790, 919], "their_relative_intensities": [2, 9, 23, 14, 31, 7, 9, 6, 47, 35, 7, 100, 25, 48, 46]}, "ground_state": {"method": "r²SCAN", "program": "dft", "energy_above_hull_meV_per_atom": 0, "magnetic_order": "none"}, "notes_on_the_results": {"notes": ["The Born charges, as means over directions and each element's atoms, are 3.75 for Ga, 5.82 for Nb and −2.39 for O.", "The remaining notes are on the crystal's structure and ground state.", "The crystal's relaxation began in space group C2 with 12 atoms in the primitive cell, and ended within 0.03 Å of the higher symmetry of space group C2/m."]}, "run_times": {"this_property": ["r²SCAN DFPT Γ-point phonons, permittivity and Born charges with their ground state (12 atoms, 72 k-points, 288-point k-mesh for the field's response in a reduced basis): 9.7 min on 16 vCPUs (Intel Xeon)."]}}